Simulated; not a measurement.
{"formula": "Ca2CrTaO6", "space_group": "P2_1/m", "property": "relaxed structure and formation energy", "method": {"name": "r²SCAN+U (U = 1 eV on Cr)", "program": "dft", "known_error": "On oxides and halides with a U in our tests, it missed measured formation enthalpies by 0.03 eV per atom and volumes by 1% on average. Its competing phases and elements may have used any of our builds. Put on one zero, their energies agreed within 0.13 meV per atom in nine of ten, but about one magnetic run in fifty ended in another state."}, "notes": ["A learned potential took the relaxation's first steps, and DFT finished it. No distortion of lower symmetry was looked for, except any that an order of spins or orbitals brings, so the crystal may be unstable against one.", "The values with spin–orbit coupling rest on a further run, with no atom moved and the spins started along c. All the others leave it out.", "The hull is built from a list of measured and predicted phases of these elements, in the same method. Most of those were relaxed by a learned potential and then loosely by DFT, which in a few left the potential's cell as it was.", "The energies of the metals with a U, and of O₂, F₂ and Cl₂, each have a shift that is fitted to measured formation enthalpies.", "A label such as Ca1 counts that element's sites, in the structure's order.", "The formation energy is relative to fcc Ca, Cr's fitted energy, bcc Ta and O₂'s fitted energy.", "The relaxed crystal is itself among the listed phases, one from the Materials Project.", "Its gap is called direct or indirect in the zone of the magnetic cell, which is twice as large as the crystal's primitive cell and folds its bands.", "In our tests on oxides, the gap in r²SCAN with a U missed measured ones by 0.5 eV on average, and was about as often too wide as too narrow.", "r²SCAN+U can choose the wrong magnetic order, or give one to a crystal that really has none."], "structure": {"cell": {"a": 5.394, "b": 7.74, "c": 5.526, "beta": 90.14}, "sites": [["Ca", "2e", 0.011, 0.25, 0.4385], ["Ca", "2e", 0.4936, 0.25, 0.963], ["Cr", "2a", 0, 0, 0], ["Ta", "2d", 0.5, 0, 0.5], ["O", "2e", 0.5864, 0.25, 0.5243], ["O", "2e", 0.914, 0.25, 0.0264], ["O", "4f", 0.2082, 0.0428, 0.7036], ["O", "4f", 0.2976, 0.0443, 0.2102]], "relaxed_in": "r²SCAN+U (U = 1 eV on Cr)", "before_relaxation": {"source": "a calculated one from the Materials Project", "space_group": "P2_1/m", "cell": {"a": 5.452, "b": 7.823, "c": 5.608, "beta": 90.2}, "sites": [["Ca", "2e", 0.0108, 0.25, 0.4364], ["Ca", "2e", 0.4912, 0.25, 0.9613], ["Cr", "2a", 0, 0, 0], ["Ta", "2d", 0.5, 0, 0.5], ["O", "2e", 0.5878, 0.25, 0.526], ["O", "2e", 0.9084, 0.25, 0.0291], ["O", "4f", 0.2088, 0.0442, 0.7021], ["O", "4f", 0.2988, 0.0464, 0.2114]]}}, "values": {"formation_energy_eV_per_atom": -3.177, "energy_above_hull_meV_per_atom": 27, "band_gap_eV": 2.69, "gap_is_direct": false, "least_direct_gap_eV": 2.86, "density_g_per_cm3": 5.89, "volume_Å3_per_atom": 11.53, "magnetic_order": "antiferromagnetic", "kind_of_order_is_decided_in_this_method": true, "net_moment_μB_per_formula_unit": 0.0, "formation_energy_with_spin_orbit_eV_per_atom": -3.176, "band_gap_with_spin_orbit_eV": 2.65, "dimensions_of_bonding": 3, "is_polar": false, "nearest_neighbours_Å": {"Ta–O": 1.96, "Cr–O": 2.0, "Ca–O": 2.29}, "neighbours": {"Ca1": "8 O at 2.34 to 2.67 Å [1 more O at 3.14 Å]", "Ca2": "8 O at 2.29 to 2.72 Å [2 more O at 3.14 to 3.15 Å]", "Cr": "6 O (2 at 2.00, 2 at 2.01 and 2 at 2.02 Å) [CrO₆ octahedron]", "Ta": "6 O (2 at 1.96, 2 at 1.97 and 2 at 1.99 Å) [TaO₆ octahedron]", "O1": "2 Ta at 1.99 Å (152° apart) and 2 Ca at 2.34 and 2.48 Å", "O2": "2 Cr at 2.00 Å (152° apart) and 2 Ca at 2.29 and 2.34 Å", "O3 and O4": "1 Ta at 1.96 to 1.97 Å, 1 Cr at 2.01 to 2.02 Å (Ta–O–Cr 152°) and 3 Ca at 2.35 to 2.72 Å"}, "shortest_distances_of_other_pairs_Å": {"Ca–Cr": 3.1, "Ca–Ta": 3.21, "Ca–Ca": 3.7, "Cr–Ta": 3.86, "Cr–Cr": 3.87, "Ta–Ta": 3.87}, "lowest_mixture_of_other_formulas": [{"formula": "Ca4Ta2O9", "space_group": "P2_1/c", "share_of_atoms": 0.375, "formation_energy_eV_per_atom": -3.431, "structure_is_from": "the Materials Project"}, {"formula": "CaCr2O4", "space_group": "Pnma", "share_of_atoms": 0.35, "formation_energy_eV_per_atom": -2.708, "structure_is_from": "the Materials Project"}, {"formula": "Ca2Ta2O7", "space_group": "P2_1", "share_of_atoms": 0.275, "formation_energy_eV_per_atom": -3.422, "structure_is_by_analogy": true}], "energy_above_that_mixture_meV_per_atom": -1}, "notes_on_the_results": {"notes": ["Through its 8 O, Ca1 shares faces with 2 Cr, edges with 4 Ca and 4 Ta, and corners with 6 Ca and 2 Cr. Through its 8 O, Ca2 shares faces with 2 Ta, edges with 4 Ca and 4 Cr, and corners with 6 Ca and 2 Ta. Through its 6 O, Cr shares faces with 2 Ca, edges with 4 Ca, and corners with 2 Ca, 2 Cr (Cr–O–Cr 152°) and 4 Ta. Through its 6 O, Ta shares faces with 2 Ca, edges with 4 Ca, and corners with 2 Ca, 4 Cr and 2 Ta (Ta–O–Ta 152°).", "The crystal lies 27 meV per atom above another structure of this formula, one from the Materials Project in space group P2_1/c. That structure has a formation energy of −3.204 eV per atom and 11.5 Å³ per atom, and is listed with 20 atoms in its primitive cell. On its own mesh of k-points, that structure's gap is 2.8 eV in r²SCAN+U (a full calculation may find another magnetic order, and a gap that differs by about 1 eV).", "Occupations of the d shells' natural orbitals, out of 1 for each spin, with U = 1 eV on Cr: Cr, majority 0.98 × 3, 0.31, 0.28 and minority 0.25, 0.22, 0.11, 0.10, 0.09."]}, "run_times": {"relaxation_and_ground_state": ["The learned potential PET-OMat, first guess at the structure, which DFT may not use (20 atoms): 10 s on 4 vCPUs (AMD EPYC).", "r²SCAN+U single point, 8 runs (20 atoms): from 13 s (36 k-points, light settings) to 22 s (36 k-points, spin-polarised) on 4 vCPUs (AMD EPYC), summing to 2.5 min.", "r²SCAN+U single point, 13 runs (spin-polarised): from 8 s (20 atoms, 36 k-points, light settings) to 42 s (40 atoms, 90 k-points) on 16 vCPUs (AMD EPYC), summing to 4.1 min.", "r²SCAN+U relaxation, 2 runs (spin-polarised, 5 steps): 13 s (20 atoms, 36 k-points) and 16 s (40 atoms, 3×3×3 k-mesh) on 16 vCPUs.", "r²SCAN+U single point with band energies, 4 runs (40 atoms, spin-polarised): from 18 s (16 k-points, bands at 11 k-points) to 79 s (90 k-points, bands at 65 k-points) on 16 vCPUs (AMD EPYC), summing to 3.4 min.", "r²SCAN+U+SOC single point with band energies (40 atoms, 16 k-points, bands at 11 k-points): 62 s on 16 vCPUs (AMD EPYC).", "Together these used 2.6 vCPU-hours."]}}